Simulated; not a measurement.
{"formula": "CuInS2", "space_group": "I-42d", "property": "the optical frequencies, with the atoms that move in each", "method": {"name": "lattice dynamics at Γ, starting from the crystal as relaxed in RPBE", "program": "our DFT code", "run_in": "RPBE", "as_run": ["Our DFT code calculated the vibrations at Γ by perturbation theory in RPBE, for the relaxed crystal."], "in_general": "The harmonic frequencies at the zone centre of the primitive cell are calculated in the ground state's own method and magnetic order, for a metal or an insulator. They leave out the longitudinal shift, anharmonicity and the rest of the zone, so they can't show that a crystal is stable. Against 15 or more crystals' measurements, r²SCAN's and HSE06's highest frequency was typically 2 or 3% off, more if soft. Our DFT code gives the force constants, or VASP the forces on displaced atoms, from which our own scripts take them. The scripts impose the crystal's symmetry and the acoustic sum rule, and find the modes."}, "notes": ["Our DFT code calculated the vibrations at Γ by perturbation theory in RPBE, for the relaxed crystal."], "values": {"lowest_optical_vibration_at_Γ_in_cm⁻¹": 69, "highest_vibration_at_Γ_without_the_longitudinal_shift_in_cm⁻¹": 287}, "structure": {"cell": {"a": 5.647, "c": 11.376}, "sites": [["Cu", "4a", 0, 0, 0], ["In", "4b", 0, 0, 0.5], ["S", "8d", 0.2226, 0.25, 0.125]], "relaxed_in": "RPBE", "starting_structure": "a measured one from the Crystallography Open Database"}, "notes_on_the_results": {"notes": ["Optical vibrations at Γ in cm⁻¹, each with the element that has the largest share of its kinetic energy: 69 (×2, 73% Cu), 73 (57% Cu), 82 (×2, 65% In), 86 (58% Cu), 123 (×2, 64% Cu), 139 (54% In), 199 (75% S), 210 (×2, 80% S), 249 (100% S), 255 (100% S), 262 (×2, 81% S), 280 (×2, 87% S), 283 (100% S), 287 (90% S), 287 (88% S).", "Each element's frequency in cm⁻¹, if one of its atoms moved in every primitive cell, all in step, with the other atoms held, as a root mean square over sites and directions: Cu 103, In 133 and S 243. The root mean square of all the frequencies at Γ, with the three acoustic ones as zero, is 191 cm⁻¹."]}, "run_times": {"this_calculation": ["Our DFT code, RPBE DFPT Γ-point phonons with their ground state (8 atoms, 600 k-points): 1.7 min on 16 vCPUs (AMD EPYC)."]}}